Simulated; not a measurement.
{"formula": "PmBiO2Br2", "space_group": "P4mm", "property": "relaxed structure and formation energy", "method": {"name": "r²SCAN+rVV10", "program": "Our DFT code, and our DFT code for spin–orbit coupling", "known_error": "On layered crystals in our tests, it missed measured formation enthalpies by 0.08 eV per atom and volumes by 1.9% on average. Its competing phases and elements may have used any of our builds. Put on one zero, their energies agreed within 0.13 meV per atom in nine of ten, but about one magnetic run in fifty ended in another state."}, "notes": ["The values with spin–orbit coupling rest on a further run, with no atom moved. All the others leave it out. In our tests on four compounds of Pb, formation energies lay 0.12 eV per atom below measured enthalpies on average without the coupling, and 0.03 below with it.", "The hull is built from a list of measured and predicted phases of these elements, in the same method. Most of those were relaxed by a learned potential and then loosely by DFT, which in a few left the potential's cell as it was.", "The density takes Pm's mass number as 145.", "A label such as Br1 counts that element's sites, in the structure's order.", "Our list of phases has no other structure of this formula, so none was compared.", "Pm is calculated as trivalent, with its 4f electrons held in the core, so their moment and levels are left out. Its PAW file is pslibrary's, regenerated with an added f projector that was set by agreement with VASP.", "Promethium has no stable isotope, so this crystal is radioactive.", "The gap in r²SCAN+rVV10 is usually too narrow, but the 4f levels that are left out, above all Pr's and Tb's, can really lie inside a wide gap, and make the real one narrower still.", "With spin–orbit coupling a gap in r²SCAN+rVV10 is usually too narrow, so it needn't be nearer the real one than the gap without."], "structure": {"cell": {"a": 3.958, "c": 7.813}, "sites": [["Pm", "1a", 0, 0, 0], ["Bi", "1b", 0.5, 0.5, 0.3102], ["O", "2c", 0.5, 0, 0.1582], ["Br", "1a", 0, 0, 0.5186], ["Br", "1b", 0.5, 0.5, 0.8152]], "relaxed_in": "r²SCAN+rVV10", "before_relaxation": {"source": "a calculated one from the Open Quantum Materials Database", "space_group": "P4mm", "cell": {"a": 3.959, "c": 8.197}, "sites": [["Pm", "1a", 0, 0, 0], ["Bi", "1b", 0.5, 0.5, 0.2993], ["O", "2c", 0.5, 0, 0.1493], ["Br", "1a", 0, 0, 0.4954], ["Br", "1b", 0.5, 0.5, 0.814]]}}, "values": {"formation_energy_eV_per_atom": -2.262, "energy_above_hull_meV_per_atom": 0, "band_gap_eV": 2.66, "gap_is_direct": false, "least_direct_gap_eV": 2.97, "density_g_per_cm3": 7.4, "volume_Å3_per_atom": 20.4, "magnetic_order_without_4f_moments": "none", "formation_energy_with_spin_orbit_eV_per_atom": -2.183, "band_gap_with_spin_orbit_eV": 2.25, "least_direct_gap_with_spin_orbit_eV": 2.53, "dimensions_of_bonding": 2, "is_polar": true, "nearest_neighbours_Å": {"Bi–O": 2.31, "Pm–O": 2.33, "Pm–Br": 3.15, "Bi–Br": 3.24}, "neighbours": {"Pm": "4 O at 2.33 Å, 5 Br (4 at 3.15 and 1 at 3.76 Å) and 4 Bi at 3.70 Å [1 more Br at 4.05 Å]", "Bi": "4 O at 2.31 Å and 4 Br at 3.24 Å [2 more Br at 3.87 to 3.95 Å]", "O": "2 Bi at 2.31 Å and 2 Pm at 2.33 Å", "Br1": "4 Bi at 3.24 Å and 1 Pm at 3.76 Å", "Br2": "4 Pm at 3.15 Å"}, "shortest_distances_of_other_pairs_Å": {"Pm–Pm": 3.96, "Bi–Bi": 3.96}, "lowest_mixture_of_other_formulas": [{"formula": "BiOBr", "space_group": "P4/nmm", "share_of_atoms": 0.5, "formation_energy_eV_per_atom": -1.293, "structure_is_from": "the Materials Project"}, {"formula": "PmOBr", "space_group": "P4/nmm", "share_of_atoms": 0.5, "formation_energy_eV_per_atom": -3.232, "structure_is_by_analogy": true}], "energy_above_that_mixture_meV_per_atom": 0}, "notes_on_the_results": {"notes": ["DFT reaches this structure both by itself and after a learned potential has taken the relaxation's first steps. No distortion of lower symmetry was looked for, except any that an order of spins or orbitals brings, so the crystal may be unstable against one.", "Through its 4 O and 5 Br, Pm shares faces with 4 Pm, edges with 4 Bi, and corners with 4 Pm and 4 Bi. Through its 4 O and 4 Br, Bi shares faces with 4 Bi, edges with 4 Pm, and corners with 4 Pm and 4 Bi.", "The strongest bonds, judged by their lengths, form layers, and the shortest contact between those is Br–Br at 3.63 Å.", "The formation energy is relative to double hcp Pm, rhombohedral Bi, O₂ molecules and solid Br₂.", "Formation energies here have false steps from one lanthanide to the next. In our tests against measurement, and relative to La₂O₃, the sesquioxides in plain r²SCAN are bound too weakly by 0.4 eV for each Pr, 0.25 for Nd and 0.1 for Sm, and too strongly for Tb to Tm. The steps are smaller in alloys. The energy above the hull mostly cancels these steps. These calculations overstate the lanthanides' contraction. In our r²SCAN tests against measured cells, insulators' volumes were typically 2% too large with Pr or Nd and 1 to 2% too small with Dy to Tm, against 0.5% too large with Y, La or Lu.", "No moments survive from a start with parallel spins.", "The band gap is indirect, from R to Z. The least direct gap lies at Z.", "The earlier builds can't add it with PAW files that hold 4f electrons in the core. The two runs' gaps are 2.25 eV with the coupling and 2.66 eV without it, and the gap that is given adds that change to the ground state's own."]}, "run_times": {"relaxation_and_ground_state": ["The learned potential PET-OMat, first guess at the structure, which DFT may not use (6 atoms): 10 s on 4 vCPUs (AMD EPYC).", "Our DFT code, r²SCAN+rVV10 single point, 2 runs (6 atoms, 64 k-points, spin-polarised): 26 to 28 s each on 4 vCPUs (Intel Xeon).", "Our DFT code, r²SCAN+rVV10 relaxation, 5 runs (6 atoms): from 4 s (64 k-points, 2 steps) to 32 s (64 k-points, 9 steps) on 4 vCPUs, summing to 97 s.", "Our DFT code, r²SCAN+rVV10 single point with band energies, 2 runs (6 atoms, 64 k-points): 8 s (bands at 31 k-points) and 13 s (bands at 72 k-points) on 4 vCPUs (Intel Xeon).", "Our DFT code, r²SCAN+rVV10 single point with band energies (6 atoms, 75 k-points, bands at 12 k-points): 10 s on 4 vCPUs (Intel Xeon).", "Our DFT code, r²SCAN+rVV10+SOC single point with band energies (6 atoms, 75 k-points, bands at 12 k-points, with a search for the band edges over many further k-points): 88 s on 4 vCPUs (Intel Xeon).", "Together these used 19 vCPU-minutes."]}}